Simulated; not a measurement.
{"formula": "Ba2CuGe2O7", "space_group": "P-42_1m", "property": "surface energy and band edges", "of": {"face": "(1 0 0)", "termination": "O, with Ba at 1.26 Å beneath it as cut"}, "method": {"name": "r²SCAN on a slab", "program": "dft"}, "notes": ["The cut isn't flat, but goes round some atoms.", "The cut breaks 13.0 Ba–O (2.67 to 2.79 Å) and 4.3 Cu–O (1.94 Å) bonds per nm², for the two new faces together.", "The slab is bare and stoichiometric. A learned potential (PET-OMat) chose its cut and starting positions, from which r²SCAN relaxed it, with its middle held.", "The remaining notes are on the crystal's structure and ground state.", "r²SCAN can choose the wrong magnetic order, or give one to a crystal that really has none."], "caution": "Some of these results are doubtful; see the notes after them.", "structure": {"cell": {"a": 8.513, "c": 5.418}, "sites": [["Ba", "4e", 0.1664, 0.6664, 0.4922], ["Cu", "2a", 0, 0, 0], ["Ge", "4e", 0.3615, 0.8615, 0.0226], ["O", "2c", 0, 0.5, 0.8497], ["O", "4e", 0.3667, 0.8667, 0.7045], ["O", "8f", 0.0816, 0.1856, 0.8355]], "relaxed_in": "r²SCAN", "starting_structure": "a calculated one from the Materials Project", "slab": {"atoms": 72, "thickness_A": 25.5, "surface_cell": {"a": 5.42, "b": 8.51, "gamma": 90.0}}}, "values": {"surface_energy_J_per_m2": null, "ionisation_energy_eV": null, "electron_affinity_eV": null}, "ground_state": {"method": "r²SCAN", "program": "dft", "energy_above_hull_meV_per_atom": 29, "magnetic_order": "antiferromagnetic"}, "notes_on_the_results": {"notes": ["More than 3.5 Å below the face, neighbouring atoms move 0.6 Å against each other as the slab relaxes, so it may no longer be a piece of this crystal. So its figures are unreliable, and none is given as a value.", "The remaining notes are on the crystal's structure and ground state.", "In rougher runs, whose k-points may differ, another magnetic order lies only 2.7 meV per Cu above the one that is given, and has a gap in r²SCAN that is about 0.3 eV narrower.", "Without a U, the gap in r²SCAN of a compound with moments on an open d shell can be several times too narrow."], "on_the_method": {"known_error": "None applies, since it gives no value."}}, "run_times": {"this_property": ["The learned potential PET-OMat, first guess at the structure, which DFT may not use (24 atoms): 8 s on 4 vCPUs (Intel Xeon).", "The learned potential PET-OMat, screening and relaxations of candidate slabs, 4 runs: from 3.0 min (at most 200 atoms, 1 face) to 7.2 min (at most 96 atoms, 11 faces) on 16 vCPUs (Intel Xeon), summing to 17 min.", "r²SCAN relaxation in a fixed cell, 6 runs (spin-polarised, cell with vacuum): from 75 s (48 atoms, 6 k-points, 7 steps) to 13 min (144 atoms, 6 k-points, 8 steps) on 16 vCPUs (AMD EPYC), summing to 26 min.", "r²SCAN single point, 10 runs (spin-polarised): from 39 s (24 atoms, 108 k-points) to 6.9 min (96 atoms, 12 k-points, cell with vacuum) on 16 vCPUs (AMD EPYC), summing to 24 min.", "r²SCAN single point (144 atoms, 12 k-points, spin-polarised, cell with vacuum): 7.3 min on 32 vCPUs (AMD EPYC).", "r²SCAN single point, 2 runs (24 atoms, spin-polarised): 41 s (32 k-points) and 48 s (36 k-points) on 4 vCPUs (AMD EPYC).", "r²SCAN single point with band energies (144 atoms, 12 k-points, bands at 17 k-points, spin-polarised, cell with vacuum): 13 min on 32 vCPUs (AMD EPYC).", "r²SCAN single point with band energies (24 atoms, 16 k-points, bands at 1 k-point, spin-polarised): 25 s on 4 vCPUs (AMD EPYC).", "r²SCAN single point with band energies, 2 runs (72 atoms, spin-polarised, cell with vacuum): 5.5 min (12 k-points, bands at 29 k-points) and 6.4 min (18 k-points, bands at 22 k-points) on 16 vCPUs (AMD EPYC).", "HSE06 single point with band energies (24 atoms, 16 k-points, bands at 2 k-points, spin-polarised): 67 s on 16 vCPUs (AMD EPYC).", "HSE06 single point (96 atoms, 4 k-points, spin-polarised, cell with vacuum): 4.3 h on 32 vCPUs (AMD EPYC).", "HSE06 single point (48 atoms, 6 k-points, spin-polarised, cell with vacuum): 1.8 h on 16 vCPUs (AMD EPYC).", "Together these used 199 vCPU-hours.", "These runs were for 3 cuts of its faces together."]}}